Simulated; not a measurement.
{"formula": "Mg3InSn2", "space_group": "C2/c", "property": "orbital make-up of the electronic states", "method": {"name": "r²SCAN, with Löwdin's projections of the states", "program": "our DFT code", "known_error": "In our tests on 61 crystals, our DFT code and VASP agreed within 0.05 eV on a centre and 1 point on a share nine times in ten, but another choice of orbitals often changes a share by 10 to 60% of itself, and typically moves a centre by 0.1 eV, or by 0.3 for an early metal's d and 0.7 for a metal's p."}, "notes": ["Our DFT code projects the states on free atoms' orbitals, made orthogonal by Löwdin's method, and our own script averages over energy, so counts and shares are approximate.", "A shell's centre is the mean energy of the middle 80% of its filled states, over all its element's atoms, and its marks are the means around their 10% and 90% points. Its count includes its share of the bonds, so a formally empty shell has one too.", "Energies are from the Fermi level, and states are counted down to −17 eV. A shell may have gaps between its marks, so its centre is a mean and needn't be a level. Weight in a distant band can pull a mark far out, and the centre too.", "Densities of states are of both spins, and are converged to about 5%, except beside narrow peaks and in dips. Those at the Fermi level are averaged over about 0.1 eV, so beside a steep edge they take in its tail.", "The rest of the states lies in shells that aren't named, such as most elements' outer s, or in no orbital, as between the atoms. Most metals' empty p shells aren't projected on, so their neighbours' counts and shares take in part of that weight.", "These states are calculated without spin–orbit coupling, which would split In 5p and Sn 5p.", "The remaining notes are on the crystal's structure and ground state.", "r²SCAN puts grey tin, the reference for Sn, about 0.1 eV per atom too far below white tin, the metal (against the real difference in Mehl et al., arXiv:2010.07168). So a metal's formation energy can be about 0.1 eV too high for each Sn atom, as our fit to measured intermetallics also finds, with a wide scatter. That changes its energy above the hull only where elemental Sn is a competing phase."], "caution": "The crystal's structure or ground state is in some doubt; see the notes after the results.", "structure": {"cell": {"a": 14.303, "b": 6.071, "c": 6.877, "beta": 103.78}, "sites": [["Mg", "4e", 0, 0.2317, 0.25], ["Mg", "8f", 0.1697, 0.5021, 0.084], ["In", "4e", 0, 0.7179, 0.25], ["Sn", "8f", 0.152, -0.0022, 0.5786]], "relaxed_in": "r²SCAN", "starting_structure": "a calculated one from the Alexandria database"}, "values": {"filled_shells": {"In 5s": {"electrons_per_atom": 1.5, "centre_eV": -5.54, "lower_mark_eV": -8.9, "upper_mark_eV": -1.5}, "In 5p": {"electrons_per_atom": 2.6, "centre_eV": -3.36, "lower_mark_eV": -7.8, "upper_mark_eV": -0.8}, "Sn 5s": {"electrons_per_atom": 1.7, "centre_eV": -7.16, "lower_mark_eV": -9.5, "upper_mark_eV": -2.5}, "Sn 5p": {"electrons_per_atom": 3.4, "centre_eV": -2.69, "lower_mark_eV": -6.1, "upper_mark_eV": -0.6}}, "states_at_the_fermi_level_per_eV_per_atom": 0.32, "mean_states_per_eV_per_atom_in_ranges_from_the_fermi_level": {"−1.5 to 0 eV": 0.36, "−0.3 to 0 eV": 0.34, "0 to 0.3 eV": 0.35, "0 to 1.5 eV": 0.44}, "shares_at_the_fermi_level_percent": {"Sn 5p": 41, "In 5p": 17, "Sn 5s": 8, "In 5s": 8, "the rest": 26}, "states_at_the_fermi_level_per_eV_per_atom_of_its_element": {"In 5s": 0.14, "In 5p": 0.33, "Sn 5s": 0.075, "Sn 5p": 0.39}}, "ground_state": {"method": "r²SCAN", "program": "our DFT code", "energy_above_hull_meV_per_atom": 125, "magnetic_order": "none"}, "notes_on_the_results": {"notes": ["Within 1.5 eV of the Fermi level the density of states, per eV and atom and averaged over about 0.1 eV, is highest (0.52) at +1.25 eV. Within 1.5 eV of the Fermi level it is lowest (0.30) at −1.10 eV.", "The remaining notes are on the crystal's structure and ground state.", "Another structure of this formula, one from Alexandria in space group Cmmm, lies 29 meV per atom below the crystal."]}, "run_times": {"this_property": ["Our DFT code, r²SCAN single point with density of states (12 atoms, 294 k-points, 1,440-point k-mesh for the density of states): 77 s on 16 vCPUs (Intel Xeon)."]}}